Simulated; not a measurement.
{"formula": "TlGdSiSe4", "space_group": "P2_1", "property": "altermagnetism and spin splitting", "method": {"name": "r²SCAN+rVV10", "program": "dft", "known_error": "Its classing of a given order agreed with a second analysis for all 137 antiferromagnets in our tests, and r²SCAN overstated the largest splitting by 40% in the one metal that we set against photoemission (Yang et al., arXiv:2405.12575)."}, "notes": ["These values belong to the calculated collinear order, which may well not be the real one, and another order would have others.", "The remaining notes are on the crystal's structure and ground state.", "The gap in r²SCAN+rVV10 is typically 20 to 30% too narrow, by our tests.", "With spin–orbit coupling a gap in r²SCAN+rVV10 is usually too narrow, so it needn't be nearer the real one than the gap without.", "r²SCAN+rVV10 can choose the wrong magnetic order, or give one to a crystal that really has none."], "caution": "Some of these results are doubtful; see the notes after them.", "values": {"is_altermagnet": true, "largest_spin_moment_within_a_sphere_μB": 7.0, "wave_type": "d", "mean_splitting_in_the_top_1_eV_of_filled_states_eV": 0.01, "mean_splitting_in_the_bottom_1_eV_of_empty_states_eV": 0.008, "largest_splitting_in_those_filled_states_eV": 0.042, "is_clearly_below_other_sorts_of_order": false, "best_other_order_less_best_altermagnet_meV_per_magnetic_atom": 0.0}, "structure": {"cell": {"a": 6.65, "b": 6.907, "c": 8.778, "beta": 108.32}, "sites": [["Tl", "2a", 0.2524, 0, 0.065], ["Gd", "2a", 0.2334, 0.9959, 0.5537], ["Si", "2a", 0.2153, 0.4606, 0.3182], ["Se", "2a", 0.0125, 0.732, 0.2863], ["Se", "2a", 0.0325, 0.7215, 0.7305], ["Se", "2a", 0.4107, 0.4581, 0.1509], ["Se", "2a", 0.4215, 0.4078, 0.5758]], "relaxed_in": "r²SCAN+rVV10", "starting_structure": "a guess, made by putting other elements into another crystal's structure, and relaxing or resizing it with learned potentials"}, "ground_state": {"method": "r²SCAN+rVV10", "program": "dft", "energy_above_hull_meV_per_atom": 0, "magnetic_order": "antiferromagnetic", "kind_of_order_is_decided_in_this_method": false}, "notes_on_the_results": {"notes": ["In the calculated order, spins are opposed in all of the Gd–Gd pairs at 4.54 Å and in all at 5.24 Å. The real crystal's pattern can be another.", "It is an altermagnet, of d-wave type. No translation or inversion takes one spin's atoms to the other's, but a twofold screw rotation does. So the two spins' bands are split, with a sign that changes across two surfaces through Γ. Of the orders that were searched, the best that isn't an altermagnet lies within 0.5 meV per Gd of it, which is too close to rank. That compares the best order of each sort on the structure and k-points of the search's rougher runs, and so leaves out what each gains by relaxing. The two oppose about the same shares of the near pairs of spins, so a list of orders by those shares may show them as one. An order that alternates from cell to cell is no altermagnet. For each of the 7 distinct ways to double the cell, the one that is most like this order was also run, with no atom moved from this order's own relaxed structure. The lowest of those, which alternates across the (001) planes, lies within 0.5 meV per Gd of it, which is too close to rank. The energy that is given for the best other order counts the lowest of the doubled cells too.", "The splittings leave out spin–orbit coupling, and are between each band and the same band of the other spin at its k-point. A mean splitting is over a mesh of 251 k-points that is skewed to keep off the planes where symmetry allows no splitting. The largest splitting found in the top 1 eV of the filled states is 0.042 eV, between −0.41 and −0.37 eV from the valence top, at a point near k = (0.33, 0.4, −0.5). Bands are paired in order of energy, which understates a splitting where they cross. Here k is in the reciprocal axes of the conventional cell.", "The remaining notes are on the crystal's structure and ground state.", "The magnetic order is undecided, since the lowest states are too close to rank with confidence.", "The gap depends on the order: in r²SCAN+rVV10 and on the same k-points, another state, with a net moment of 7.0 μB per formula unit, has a gap that is 0.06 eV narrower."]}, "run_times": {"this_property": ["r²SCAN+rVV10 single point with band energies (14 atoms, 96 k-points, bands at 125 k-points, spin-polarised): 94 s on 16 vCPUs (Intel Xeon).", "r²SCAN+rVV10 single point, 8 runs (spin-polarised): from 24 s to 63 s (both of those: 28 atoms, 48 k-points) on 16 vCPUs, summing to 5.7 min.", "Together these used 1.9 vCPU-hours."]}}